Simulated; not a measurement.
{"formula": "KZnF3", "space_group": "Pm-3m", "property": "relaxed structure and ground state", "method": {"name": "MS2", "program": "VASP 6.6.1", "in_general": "The crystal is relaxed with density functional theory in VASP, a plane-wave PAW code, using MS2, a meta-GGA functional, with spin. DFT starts from a learned potential's guess (PET-MAD or PET-OMat) where that lies near the starting structure, and from the starting structure too where the guess goes far. A few collinear magnetic orders are tried wherever a moment survives, and the relaxation keeps the starting symmetry unless such an order lowers it. All this is at 0 K, for perfectly ordered crystals, without zero-point energy, spin–orbit coupling, a Hubbard U or long-range dispersion forces. VASP gives the energies, forces and stresses, and our own optimiser moves the atoms and the cell, with the stress corrected for the finite cutoff. In our tests, runs on one structure settled in states up to 0.17 eV per atom apart, and volumes were up to 8% too small."}, "structure": {"cell": {"a": 4.047}, "sites": [["K", "1a", 0, 0, 0], ["Zn", "1b", 0.5, 0.5, 0.5], ["F", "3c", 0, 0.5, 0.5]], "relaxed_in": "MS2", "starting_structure": "a measured one from the Crystallography Open Database", "before_relaxation": {"space_group": "Pm-3m", "cell": {"a": 4.05}, "sites": [["K", "1a", 0, 0, 0], ["Zn", "1b", 0.5, 0.5, 0.5], ["F", "3c", 0, 0.5, 0.5]]}}, "values": {"volume_Å3_per_atom": 13.25, "density_g_per_cm3": 4.05, "formation_energy_eV_per_atom": -2.512, "band_gap_eV": 4.03, "least_direct_gap_eV": 5.99, "magnetic_order": "none"}, "measured": ["Measured at an unlisted temperature: a = 4.050 Å (Wyckoff, The Structure of Crystals, second edition, 1931; COD 5910077). Cells that old were often given in kX units, and so may be 0.2% too short. The relaxed volume is 0.2% smaller."], "notes_on_the_results": {"notes": ["Relaxed KZnF₃: space group Pm-3m, 5 atoms in the primitive cell, 13.25 Å³ per atom, 4.05 g/cm³", "Neighbours: K has 12 F at 2.86 Å [KF₁₂ cuboctahedron]. Zn has 6 F at 2.02 Å [ZnF₆ octahedron]. F has 2 Zn at 2.02 Å (180° apart) and 4 K at 2.86 Å. The shortest K–Zn distance is 3.50 Å.", "Formation energy: −2.512 eV per atom, from bcc K (space group Im-3m), hcp Zn (space group P6_3/mmc) and F₂ molecules.", "Magnetism: no moments survive from a start with parallel spins.", "Band gap (MS2): 4.03 eV, indirect, from R to Γ. The least direct gap is 5.99 eV, at Γ."]}, "run_times": {"this_calculation": ["VASP, MS2 single point, 2 runs (5 atoms): 54 s (5×5×5 k-mesh, spin-polarised, light settings) and 68 s (500 k-points) on 4 vCPUs.", "The learned potential PET-OMat, finite-difference Hessian to precondition DFT's relaxation (5 atoms): 10 s on 4 vCPUs (AMD EPYC).", "VASP, MS2 relaxation (5 atoms, 5×5×5 k-mesh, 3 steps): 1.7 min on 4 vCPUs (Intel Xeon).", "VASP, MS2 single point with band energies (5 atoms, 128 k-points, bands at 53 k-points): 1.7 min on 4 vCPUs (Intel Xeon).", "Together these used 22 vCPU-minutes."]}}